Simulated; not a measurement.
{"fragment": "WCl4", "formula": "WCl4", "face": "tetragonal WSi₂(112)", "about": "Part of a network of reactions for the thermal atomic layer deposition of WSi2 on itself. The slab was cut from the crystal at rev-vdW-DF2's lattice (a = 3.226, c = 7.858 Å), and is 8.4 Å thick, with its lowest 57% of atoms held and Si outermost. In rev-vdW-DF2 it had the lowest surface energy of 19 endings of 9 low-index faces that aren't polar, each in its smallest cell, at chemical potentials midway between those of the film's equilibria with its two neighbouring solids. In rev-vdW-DF2's tests of this slab with Cl, CO and an adatom, a finer k-mesh than the energies' moved an energy of adsorption by up to 0.005 eV (0.3%), a wider cell (where the site was the same) by 0.04 eV (2.4%), and more held layers by 0.09 eV (5.5%), where the percentages are of those energies' mean size. Its outer atoms shift off their symmetric places, in patterns that lie within 0.02 eV a cell of one another. The film is taken to be this form of the crystal, though it may grow in another, or be amorphous.", "method": "Plane-wave PAW DFT. rev-vdW-DF2 made the structures and vibrations, from starts that learned potentials proposed, and r²SCAN+rVV10, optB88-vdW and RPBE are single points on those structures. optB88-vdW is close kin to rev-vdW-DF2, so their agreement shows little, and RPBE has no dispersion, so it binds large fragments too weakly. A star marks what is adsorbed. Each fragment is alone in its cell on a clean face, where a film that grows is crowded and rough. Energies are electronic, with no zero-point energy unless they say so. The slab is W24Si60, with its lowest 48 atoms held, in a cell of 1.24 nm² by 25 Å, with a dipole correction. Its k-mesh is 2×2 shifted for structures and 3×3 for energies, which are extrapolated from a Gaussian smearing of 0.2 eV. Each energy had a search for lower electronic states. rev-vdW-DF2's also tested for a magnet, and the other methods have spin only where it found one. Free molecules and solids were relaxed in rev-vdW-DF2 too, in cells and meshes of their own, and each method has one cutoff for them and the slab. Atoms count as bonded within 1.22 times the sum of their covalent radii plus 0.1 Å, and hollows of different stacking aren't told apart. Wavenumbers are with the slab held still, so by the reduced mass the stretch of a bond to one of its atoms is too low, by up to about half where that atom is much the lighter.", "search": "The learned potential PET-MAD relaxed 112 starts, which were made by docking it at random sites. It then tried 96 changes to the lowest. Another learned potential relaxed 144 more starts. DFT relaxed 5 of the proposed structures.", "known_errors": ["Against 9 binding energies of H, O and small molecules on Ru, Rh and Ir, derived from measurements, the mean absolute error was 0.33 eV (29% of the mean size) in rev-vdW-DF2, 0.49 (43%) in r²SCAN+rVV10, 0.33 (29%) in optB88-vdW and 0.29 (25%) in RPBE. In rev-vdW-DF2, all of them were too strong. RPBE's error is mostly that of NH₃ and two alkanes, which it binds too weakly or not at all. In rev-vdW-DF2, 7 differences between them of over 0.2 eV (0.61 on average) were 25% off, and 100% had the right sign. So rev-vdW-DF2 missed our pass mark (0.2 eV and 25%, with differences under 50% off and 85% right in sign). Trends between faces are barely tested. No measured case had a halogen, a precursor or a large ligand, or was on Mo or a compound.", "In all 26 whole reactions that were checked against tabulated enthalpies (of metal halides, carbonyls and RuO₄), all four methods put the way from the gaseous precursor to the film too far uphill, by a mean 1.6 to 1.9 eV a molecule (47% to 57% of the mean size). Their spread doesn't show this error, and how it's shared among the steps is unknown.", "A random 75 early fragments were searched again, about three times as hard and from another seed. In rev-vdW-DF2 that found a state over 0.1 eV lower (3% of a mean formation energy) in 6 of them, by at most 0.8 eV. The larger ones among them had had about 50 to 65 starts on PET-MAD, where later ones have 112."], "first_starts_that_became_something_else_on_PET-MAD": {"WCl2* + 2 Cl*": 10, "WCl* + 3 Cl*": 5, "WCl3* + Cl*": 3}, "run_times": ["a search for a fragment's poses with the learned potential PET-MAD (89 atoms): 612 s on 16 vCPUs (AMD EPYC).", "relaxations with a learned potential, and not DFT (89 atoms): 10 s on one shared H100.", "rev-vdW-DF2 relaxation of a slab, 6 runs (84 to 89 atoms): 26 to 281 s each on 16 vCPUs (AMD EPYC).", "rev-vdW-DF2 single point on a slab, with a search for lower electronic states, 2 runs (84 atoms): 16 to 170 s each on 16 vCPUs (AMD EPYC).", "r²SCAN+rVV10 single point on a slab, with a search for lower electronic states (84 atoms): 82 s on 16 vCPUs (AMD EPYC).", "optB88-vdW single point on a slab, with a search for lower electronic states (84 atoms): 29 s on 16 vCPUs (AMD EPYC).", "RPBE single point on a slab, with a search for lower electronic states (84 atoms): 19 s on 16 vCPUs (AMD EPYC)."]}